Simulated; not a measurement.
{"formula": "Hf4Co3Ru", "space_group": "I4/mmm", "property": "Bader charges", "method": {"name": "r²SCAN, with Bader's analysis of the density", "program": "our DFT code", "known_error": "In our tests on over 100 crystals, our DFT code's and VASP's mean charges of an element differed by 0.01 e in the median, and by about 0.3 e at most, in perchlorates, where our DFT code's match a calculation with all the electrons."}, "notes": ["Sites are numbered by element in the order of the structure's list, and are given only where an element's atoms differ by 0.05 e or more.", "A Bader charge is not an oxidation state: in a salt it's usually smaller, and in an alloy it also counts how the atoms share the space.", "Our own script averages the atoms' charges, and gives any maximum of the density on a bond between two like atoms of a non-metal or metalloid to those atoms.", "Electrons between the atoms, as in an electride, count as an atom's unless the density has a maximum there.", "The values leave out spin–orbit coupling.", "The remaining notes are on the crystal's structure and ground state.", "r²SCAN puts the magnetic metals Cr, Fe and Co too low in energy beside many of their compounds, so one that has been made can seem unstable, most of all where that element is among its competing phases.", "r²SCAN can give a metal moments that are too large, or that the real one lacks, and can choose the wrong order."], "structure": {"cell": {"a": 4.508, "c": 12.757}, "sites": [["Hf", "8g", 0, 0.5, 0.1262], ["Co", "2a", 0, 0, 0], ["Co", "4e", 0, 0, 0.2491], ["Ru", "2b", 0, 0, 0.5]], "relaxed_in": "r²SCAN", "starting_structure": "a calculated one from the Alexandria database"}, "values": {"mean_charges_e": {"Hf": 1.42, "Co": -1.25, "Ru": -1.96}, "charges_of_unlike_sites_e": {"Co1": -1.07, "Co2": -1.34}, "mean_basin_volumes_Å3": {"Hf": 13.8, "Co": 17.4, "Ru": 22.3}}, "ground_state": {"method": "r²SCAN", "program": "our DFT code", "energy_above_hull_meV_per_atom": 21, "magnetic_order": "ferromagnetic"}, "run_times": {"this_property": ["Our DFT code, r²SCAN single point with Bader charges (8 atoms, 800 k-points, spin-polarised): 2.6 min on 4 vCPUs (Intel Xeon)."]}}